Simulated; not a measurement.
{"material": "KSbO₃/La₀.₅Bi₀.₅ScO₃ on La₀.₅Bi₀.₅ScO₃(001)", "family": "junctions of perovskite oxides", "design": {"substrate": "La0.5Bi0.5ScO3", "face": "001", "first": "KSbO3", "second": "La0.5Bi0.5ScO3"}, "method": "PAW at 520 eV. Each layer is relaxed in r²SCAN as a strained bulk crystal. Its band edges are those of a dielectric-dependent hybrid, which is PBE0 with its share of exact exchange set once to the inverse of the layer's electronic permittivity in r²SCAN. r²SCAN adds the shifts from a finer k-mesh and from spin–orbit coupling. The potentials at the atoms of an r²SCAN superlattice line up the two layers, whose middles are held while the interfaces relax, and the barriers are the mean of its two interfaces'.", "check_against_measurements": {"summary": "The barrier for holes was compared with five measured junctions (Schafranek et al., 2011; Treske et al., 2015; Baniecki et al., 2017; Kim et al., 2019; Hoffmann et al., 2026), which are too few for a verdict. Two of the five are photoemission values that their authors think 0.3 and 0.4 eV too small, and two more junctions were left out since laboratories disagree. Its mean error was 0.58 eV in a value, more than the measured values' mean size of 0.34 eV, and 0.43 eV in a change between two junctions, which beats predicting no change (0.73 eV) only through one of the five. Two barriers calculated as 1.1 eV were measured as 0.16 and 0.30 eV, and one calculated as −0.54 eV as 0.15 eV. HSE06, which hadn't been chosen beforehand, did better on the same five, with 0.37 eV in a value and 0.16 eV in a change. The barrier for electrons did worse than predicting no change, with a mean error of 1.2 eV on six junctions, whose values were derived from valence offsets and gaps, or from tunnelling fits that their authors call underestimates (Kim et al., 2017 and 2019; Cho et al., 2021). Alloys and the gaps are unchecked.", "properties": {"barrier for holes": {"bar": "missed, with too few cases, an error in a change of 0.43 eV, against a bar of 0.35 and 0.73 for predicting no change, and an error in a value of 0.58 eV, against a bar of 0.17", "least_change_taken_as_resolved": "0.75 eV"}}, "failed": {"barrier for electrons": "an error in a change of 0.83 eV, against a bar of 0.13 and 0.27 for predicting no change"}}, "no_result": "A layer has next to no gap in r²SCAN, so it has no permittivity to set the hybrid by.", "run_times": ["r²SCAN relaxation of a strained layer in the DFT code, 4 runs (20 atoms): 21 to 70 s each on 16 vCPUs (AMD EPYC, Intel Xeon).", "r²SCAN bands and permittivity of a strained layer in the DFT code, with no result: 7 s on 16 vCPUs (AMD EPYC).", "r²SCAN bands and permittivity of a strained layer in the DFT code (20 atoms): 70 s on 16 vCPUs (AMD EPYC).", "r²SCAN relaxation of the superlattice (120 atoms): 398 s on 16 vCPUs (AMD EPYC)."]}